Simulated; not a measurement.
{"material": "amorphous Sn₅₃Zn₄₇ oxide", "family": "amorphous oxide semiconductors", "design": {"base": "Zn", "second": "Sn", "second_percent": 53, "third": null, "third_percent": 0, "fourth": null, "fourth_percent": 0}, "nominal_atomic_percent": {"O": 60.47, "Sn": 20.95, "Zn": 18.58}, "method": "One cell of this glass, which learned potentials quenched from the melt and DFT then relaxed. One cell's values scatter about the glass's. Springs kept the hot anions from pairing. So fast a quench leaves more disorder than a real glass has, and the composition may really crystallise or unmix. VASP then calculated the cells in r²SCAN+rVV10 at one k-point, without spin. A cell counts as relaxed if no force is over 0.15 eV/Å. A learned potential proposes how the ions follow a strain or a field, and directions in which it slides are pinned. That can leave one cell's modulus a fifth too high. The moduli are Voigt's averages, an upper bound. Neighbours are counted within 1.32 times the cation's usual distance to its three nearest anions, and their means are over the cations. The mean bond length averages each kind of bond's median. The formation energy is from the elements' crystals and molecules, whose runs had their own cutoff and k-meshes, with no correction. The electrons' responses are plain r²SCAN's. The spectrum is of independent electrons on a finer mesh, with the empty bands raised by HSE06's shift. Tauc's line is fitted where α is 30,000 to 200,000 per cm, and no gap is given where it ends well below the cells' lowest transitions. The index is at 633 nm, from ε∞ in a finite field, with that spectrum's dispersion.", "check_against_measurements": {"summary": "Against measurements on dense films and bulk glasses of oxides and oxynitrides, this method's mean error, and its root-mean-square error in a change, were: density 1% low and 5% (45 cases); Young's modulus 18% low and 21% (29 cases); index 1% high and 3% (34 cases); dielectric constant κ 3% low and 37% (76 cases); Tauc gap 13% low and 23% (31 cases, and 1 with no value). Over amorphous materials of all sorts, they were 1% high and 2% for 50 bond lengths, and 1% high and 13% for 53 coordination numbers. No formation energy or thermal conductivity was compared.", "properties": {"density": {"bar": "met", "least_change_taken_as_resolved": "12%"}, "Young's modulus": {"bar": "missed, with an error in a change of 21% (23% among films), against a bar of 11% and 64% for predicting no change", "least_change_taken_as_resolved": "26%"}, "refractive index": {"bar": "missed, with an error in a change of 4.1% among films, against a bar of 3.5% and 19% for predicting no change", "least_change_taken_as_resolved": "7%"}, "dielectric constant κ": {"bar": "missed, with an error in a change of 37% (45% among films), against a bar of 15% and 90% for predicting no change", "least_change_taken_as_resolved": "57%"}, "mean bond length": {"bar": "missed, with an error in a change of 2.7% among films, against a bar of 2% and 22% for predicting no change", "least_change_taken_as_resolved": "4%"}, "mean coordination number": {"bar": "missed, with an error in a change of 13% (15% among films), against a bar of 10% and 69% for predicting no change", "least_change_taken_as_resolved": "17%"}}}, "atoms_in_the_cell": {"O": 61, "Sn": 21, "Zn": 19}, "density_g_per_cm3": 6.23, "youngs_modulus_gpa": 108.303, "mean_coordination": 5.05, "mean_bond_length_angstrom": 2.034, "formation_energy_ev_per_atom": -1.703, "static_dielectric_constant": 15.263, "bulk_modulus_gpa": 115.45, "shear_modulus_gpa": 40.302, "hse06_gap_between_levels_at_gamma_ev": 2.264, "failures": [], "structure_from_the_learned_potential": {"cubic_cell_side_angstrom": 10.81, "positions_angstrom": {"O": [[8.281, 4.206, 7.335], [0.262, 0.186, 0.109], [8.484, 8.653, 8.086], [5.591, 7.355, 3.105], [6.023, 10.248, 6.961], [6.024, 2.066, 0.254], [7.602, 4.398, 1.673], [2.315, 0.264, 1.632], [3.258, 7.962, 1.972], [9.36, 0.352, 8.052], [0.735, 9.268, 8.045], [4.808, 1.058, 4.283], [2.993, 9.836, 9.965], [8.478, 3.25, 9.747], [8.969, 8.625, 10.779], [4.288, 9.16, 4.812], [10.152, 6.24, 7.491], [5.79, 10.148, 1.647], [3.772, 7.145, 9.791], [1.621, 2.521, 0.382], [10.289, 1.96, 6.168], [1.328, 7.784, 10.676], [9.952, 9.699, 5.825], [0.178, 3.873, 8.392], [1.448, 2.844, 3.259], [3.914, 1.611, 9.563], [3.286, 4.787, 1.039], [1.604, 0.522, 5.439], [6.423, 7.483, 0.438], [4.447, 6.616, 5.587], [6.82, 1.842, 7.914], [2.894, 4.038, 9.308], [10.297, 0.479, 3.306], [10.532, 5.917, 2.21], [7.093, 1.991, 2.682], [6.396, 3.258, 5.455], [0.197, 8.551, 2.144], [8.231, 9.118, 2.953], [1.593, 8.073, 4.473], [2.261, 6.512, 7.65], [0.108, 5.037, 5.232], [6.183, 9.778, 9.62], [4.865, 4.35, 3.661], [2.434, 5.703, 3.617], [4.017, 2.443, 1.792], [3.622, 9.095, 7.483], [9.858, 2.635, 1.507], [2.22, 3.635, 6.307], [1.599, 1.32, 8.304], [8.032, 6.204, 9.744], [5.624, 4.587, 9.939], [9.58, 7.448, 4.414], [4.102, 1.221, 6.82], [7.755, 0.669, 5.37], [7.126, 8.38, 5.646], [4.731, 4.129, 7.45], [8.894, 3.517, 4.071], [8.189, 0.536, 0.127], [7.453, 5.628, 4.477], [10.577, 5.497, 10.469], [5.872, 7.157, 7.99]], "Sn": [[1.029, 5.126, 7.055], [7.412, 7.525, 3.9], [7.088, 7.977, 9.403], [3.597, 7.479, 3.945], [2.085, 0.763, 10.237], [9.322, 4.971, 8.936], [7.993, 2.47, 0.744], [0.541, 6.501, 3.934], [6.885, 3.855, 3.585], [8.035, 9.981, 6.675], [0.394, 0.258, 7.008], [2.356, 8.215, 8.813], [5.33, 1.056, 2.362], [5.197, 8.314, 6.472], [10.341, 7.28, 0.618], [0.631, 1.418, 1.858], [3.091, 3.95, 2.84], [3.196, 2.68, 7.808], [5.952, 1.387, 6.025], [10.122, 9.34, 3.774], [4.297, 3.3, 10.732]], "Zn": [[1.099, 4.049, 10.176], [3.371, 10.761, 5.268], [2.93, 6.591, 0.566], [6.672, 0.821, 9.588], [10.211, 8.086, 7.301], [1.119, 2.452, 5.15], [6.775, 5.59, 0.363], [8.887, 2.287, 7.716], [4.956, 4.758, 5.641], [9.59, 10.376, 9.878], [9.185, 1.655, 4.513], [7.678, 9.753, 1.187], [4.542, 10.328, 8.699], [6.531, 3.782, 8.27], [9.678, 4.272, 2.448], [1.886, 9.238, 1.31], [4.369, 5.768, 8.595], [8.924, 4.853, 5.621], [5.093, 8.37, 1.434]]}}, "structure_relaxed_by_dft": {"cubic_cell_side_angstrom": 10.789, "positions_angstrom": {"O": [[8.261, 4.212, 7.322], [0.281, 0.169, 0.121], [8.46, 8.619, 8.055], [5.567, 7.328, 3.084], [6.006, 10.23, 6.955], [6.017, 2.063, 0.237], [7.592, 4.387, 1.67], [2.341, 0.276, 1.651], [3.234, 7.94, 1.964], [9.337, 0.341, 8.039], [0.741, 9.263, 8.041], [4.79, 1.063, 4.284], [3.002, 9.819, 9.96], [8.461, 3.233, 9.723], [8.964, 8.598, 10.738], [4.281, 9.149, 4.791], [10.155, 6.239, 7.506], [5.751, 10.118, 1.642], [3.783, 7.146, 9.783], [1.625, 2.517, 0.381], [10.256, 1.959, 6.158], [1.322, 7.763, 10.642], [9.934, 9.67, 5.812], [0.178, 3.856, 8.371], [1.43, 2.853, 3.249], [3.912, 1.61, 9.539], [3.271, 4.774, 1.037], [1.593, 0.529, 5.424], [6.448, 7.496, 0.46], [4.426, 6.602, 5.581], [6.814, 1.84, 7.891], [2.89, 4.039, 9.29], [10.285, 0.478, 3.301], [10.503, 5.918, 2.212], [7.07, 1.974, 2.677], [6.399, 3.25, 5.445], [0.2, 8.538, 2.137], [8.21, 9.093, 2.931], [1.595, 8.057, 4.49], [2.277, 6.491, 7.653], [0.102, 5.024, 5.23], [6.182, 9.758, 9.602], [4.859, 4.344, 3.653], [2.422, 5.694, 3.604], [4.019, 2.45, 1.793], [3.606, 9.09, 7.462], [9.844, 2.62, 1.498], [2.216, 3.631, 6.288], [1.595, 1.318, 8.289], [7.987, 6.169, 9.707], [5.608, 4.595, 9.932], [9.553, 7.425, 4.407], [4.093, 1.208, 6.815], [7.733, 0.654, 5.34], [7.101, 8.371, 5.62], [4.727, 4.107, 7.437], [8.881, 3.51, 4.054], [8.186, 0.527, 0.138], [7.417, 5.615, 4.479], [10.547, 5.474, 10.46], [5.853, 7.141, 7.965]], "Sn": [[1.032, 5.12, 7.045], [7.383, 7.506, 3.882], [7.071, 7.951, 9.376], [3.588, 7.463, 3.933], [2.091, 0.764, 10.215], [9.304, 4.956, 8.92], [7.978, 2.46, 0.744], [0.538, 6.49, 3.938], [6.874, 3.843, 3.574], [8.016, 9.957, 6.656], [0.39, 0.26, 6.992], [2.363, 8.208, 8.801], [5.302, 1.042, 2.366], [5.178, 8.303, 6.454], [10.326, 7.266, 0.616], [0.642, 1.413, 1.86], [3.084, 3.943, 2.841], [3.19, 2.678, 7.787], [5.94, 1.386, 6.014], [10.093, 9.318, 3.76], [4.293, 3.296, 10.711]], "Zn": [[1.094, 4.045, 10.161], [3.357, 10.736, 5.281], [2.908, 6.568, 0.56], [6.689, 0.816, 9.557], [10.196, 8.079, 7.289], [1.098, 2.463, 5.135], [6.759, 5.593, 0.385], [8.874, 2.284, 7.692], [4.98, 4.757, 5.633], [9.588, 10.35, 9.863], [9.157, 1.65, 4.486], [7.635, 9.713, 1.163], [4.543, 10.332, 8.675], [6.527, 3.784, 8.276], [9.679, 4.259, 2.438], [1.887, 9.232, 1.305], [4.338, 5.753, 8.571], [8.893, 4.841, 5.608], [5.055, 8.348, 1.402]]}}, "run_times": ["melt and quench on the learned potential PET-MAD-S 1.6, 6 runs (99 to 101 atoms): 5,002 to 11,891 s each on 4 vCPUs (AMD EPYC, Intel Xeon).", "r²SCAN+rVV10 relaxation in VASP, 6 runs (99 to 101 atoms): 692 to 1,777 s each on 16 vCPUs (AMD EPYC, Intel Xeon).", "r²SCAN response to a field in VASP, 4 runs (99 to 101 atoms): 1,557 to 2,090 s each on 16 vCPUs (Intel Xeon).", "r²SCAN+rVV10 force constants in VASP, 4 runs (99 to 101 atoms): 1,580 to 1,918 s each on 16 vCPUs (AMD EPYC, Intel Xeon).", "r²SCAN+rVV10 elastic constants in VASP, 6 runs (99 to 101 atoms): 2,300 to 3,432 s each on 16 vCPUs (AMD EPYC, Intel Xeon).", "HSE06 levels in VASP, 4 runs (99 to 101 atoms): 222 to 334 s each on 16 vCPUs (AMD EPYC, Intel Xeon).", "r²SCAN optical spectrum in VASP, 4 runs (99 to 101 atoms): 1,175 to 1,762 s each on 16 vCPUs (AMD EPYC, Intel Xeon)."]}